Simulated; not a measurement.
{"formula": "C14H16N2OPd", "space_group": "P-1", "property": "Bader charges", "method": {"name": "r²SCAN+rVV10, with Bader's analysis of the density", "program": "our DFT code", "known_error": "In our tests on over 100 crystals, our DFT code's and VASP's mean charges of an element differed by 0.01 e in the median, and by about 0.3 e at most, in perchlorates, where our DFT code's match a calculation with all the electrons."}, "notes": ["Sites are numbered by element in the order of the structure's list, and are given only where an element's atoms differ by 0.05 e or more.", "A Bader charge is not an oxidation state: in a salt it's usually smaller, and in an alloy it also counts how the atoms share the space.", "Our own script averages the atoms' charges, and gives any maximum of the density on a bond between two like atoms of a non-metal or metalloid to those atoms.", "The remaining notes are on the crystal's structure and ground state.", "In a crystal of molecules, the gap in r²SCAN+rVV10 was typically 35 to 45% narrower than by G₀W₀ in our tests."], "structure": {"cell": {"a": 7.501, "b": 9.011, "c": 9.397, "alpha": 82.63, "beta": 81.54, "gamma": 80.44}, "sites": [["N", "2i", 0.137, 0.0583, 0.3199], ["N", "2i", 0.3139, 0.8583, 0.5037], ["H", "2i", 0.0178, 0.5213, 0.6218], ["H", "2i", -0.0094, 0.8606, 0.1325], ["H", "2i", 0.0283, 0.107, 0.1271], ["H", "2i", 0.0724, 0.6205, 0.844], ["H", "2i", 0.145, 0.302, 0.5611], ["H", "2i", 0.1654, 0.7183, 0.0668], ["H", "2i", 0.1961, 0.9115, 0.0323], ["H", "2i", 0.2826, 0.1557, 0.6948], ["H", "2i", 0.3107, 0.2666, 0.9349], ["H", "2i", 0.2814, 0.5566, 0.2179], ["H", "2i", 0.3347, 0.4529, 0.9575], ["H", "2i", 0.3259, 0.5436, 0.4041], ["H", "2i", 0.4517, 0.9592, 0.8552], ["H", "2i", 0.4382, 0.6409, 0.5556], ["H", "2i", 0.5229, 0.3066, 0.9744], ["H", "2i", 0.4689, 0.3058, 0.2166], ["Pd", "2i", 0.2357, 0.8284, 0.3025], ["C", "2i", -0.0036, 0.3062, 0.2382], ["C", "2i", 0.0272, 0.3608, 0.3625], ["C", "2i", 0.0525, 0.1544, 0.2215], ["C", "2i", 0.114, 0.2621, 0.4652], ["C", "2i", 0.1388, 0.8268, 0.1125], ["C", "2i", 0.1695, 0.111, 0.4407], ["C", "2i", 0.2678, 0.0009, 0.5419], ["C", "2i", 0.3148, 0.0399, 0.6688], ["C", "2i", 0.3476, 0.6018, 0.2951], ["C", "2i", 0.4068, 0.348, 0.9156], ["C", "2i", 0.4102, 0.9299, 0.7579], ["C", "2i", 0.404, 0.7528, 0.5909], ["C", "2i", 0.4546, 0.7838, 0.7188], ["C", "2i", 0.4635, 0.3814, 0.7545], ["O", "2i", 0.3448, 0.3946, 0.6723]], "relaxed_in": "r²SCAN+rVV10", "starting_structure": "a measured one from the Crystallography Open Database"}, "values": {"mean_charges_e": {"N": -1.28, "H": 0.05, "Pd": 0.52, "C": 0.18, "O": -1.25}, "charges_of_unlike_sites_e": {"H1": 0.09, "H2": -0.02, "H3": 0.1, "H4": 0.07, "H5": 0.12, "H6": -0.03, "H7": -0.02, "H8": 0.12, "H9": 0.03, "H10": 0.01, "H11": 0.02, "H12": 0.03, "H13": 0.06, "H14": 0.13, "H15": 0.03, "H16": 0.07, "C1": -0.02, "C2": -0.01, "C3": 0.52, "C4": -0.02, "C5": -0.19, "C6": 0.51, "C7": 0.51, "C8": -0.02, "C9": -0.17, "C10": -0.06, "C11": -0.03, "C12": 0.54, "C13": -0.02, "C14": 0.93}, "mean_basin_volumes_Å3": {"N": 11.7, "H": 6.5, "Pd": 19.8, "C": 9.8, "O": 17.1}}, "ground_state": {"method": "r²SCAN+rVV10", "program": "our DFT code", "energy_above_hull_meV_per_atom": 189, "magnetic_order": "none"}, "notes_on_the_results": {"notes": ["The basins leave out 2% of the cell, where the density is under 0.001 electrons per bohr³."]}, "run_times": {"this_property": ["Our DFT code, r²SCAN+rVV10 single point with Bader charges (68 atoms, 64 k-points): 35 s on 16 vCPUs (AMD EPYC)."]}}